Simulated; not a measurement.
{"formula": "NaLiO2", "space_group": "P6_3/mmc", "property": "relaxed structure and formation energy", "method": {"name": "r²SCAN", "program": "dft", "known_error": "On oxides and halides in our tests, it missed measured formation enthalpies by 0.07 eV per atom and volumes by 1% on average. Its competing phases and elements may have used any of our builds. Put on one zero, their energies agreed within 0.13 meV per atom in nine of ten, but about one magnetic run in fifty ended in another state."}, "notes": ["A learned potential took the relaxation's first steps, and DFT finished it. No distortion of lower symmetry was looked for, except any that an order of spins or orbitals brings, so the crystal may be unstable against one.", "The hull is built from a list of measured and predicted phases of these elements, in the same method. Most of those were relaxed by a learned potential and then loosely by DFT, which in a few left the potential's cell as it was.", "The formation energy is relative to bcc Na, bcc Li and O₂ molecules.", "Our list of phases has no other structure of this formula, so none was compared.", "The gap in r²SCAN is typically 20 to 30% too narrow, by our tests."], "values": {"formation_energy_eV_per_atom": -1.392, "energy_above_hull_meV_per_atom": 0, "cohesive_energy_eV_per_atom": 3.48, "band_gap_eV": 2.27, "gap_is_direct": true, "least_direct_gap_eV": 2.27, "density_g_per_cm3": 2.56, "volume_Å3_per_atom": 10.04, "magnetic_order": "none", "dimensions_of_bonding": 3, "is_polar": false, "nearest_neighbours_Å": {"O–O": 1.51, "Li–O": 2.04, "Na–O": 2.36}, "neighbours": {"Na": "6 O at 2.36 Å [NaO₆ octahedron]", "Li": "6 O at 2.04 Å", "O": "1 O at 1.51 Å, 3 Li at 2.04 Å and 3 Na at 2.36 Å"}, "shortest_distances_of_other_pairs_Å": {"Na–Li": 2.87, "Na–Na": 3.27, "Li–Li": 3.27}, "lowest_mixture_of_other_formulas": [{"formula": "NaLi3(O2)2", "space_group": "P-3m1", "share_of_atoms": 0.667, "formation_energy_eV_per_atom": -1.453, "structure_is_from": "our own calculations"}, {"formula": "Na2O2", "space_group": "P-62m", "share_of_atoms": 0.333, "formation_energy_eV_per_atom": -1.196, "structure_is_from": "the Materials Project"}], "energy_above_that_mixture_meV_per_atom": -24}, "structure": {"cell": {"a": 3.274, "c": 8.652}, "sites": [["Na", "2a", 0, 0, 0], ["Li", "2c", "1/3", "2/3", 0.25], ["O", "4f", "1/3", "2/3", 0.6626]], "relaxed_in": "r²SCAN", "before_relaxation": {"source": "a calculated one, made by putting other elements into a structure from the Materials Project or the Crystallography Open Database and relaxing it with the learned potential PET-OMat", "space_group": "P6_3/mmc", "cell": {"a": 3.35, "c": 8.746}, "sites": [["Na", "2a", 0, 0, 0], ["Li", "2c", "1/3", "2/3", 0.25], ["O", "4f", "1/3", "2/3", 0.6623]]}}, "notes_on_the_results": {"notes": ["Through its 6 O, Na shares edges with 6 Na and 6 Li, and corners with 6 Li. Through its 6 O, Li shares edges with 6 Na and 6 Li, and corners with 6 Na.", "The relaxed crystal is itself among the listed phases, one from our own calculations.", "No moments survive from a start with parallel spins.", "The band gap is direct, at Γ."]}, "run_times": {"relaxation_and_ground_state": ["The learned potential PET-MAD, first guess at the structure, which DFT may not use (8 atoms): 21 s on 4 vCPUs (AMD EPYC).", "r²SCAN single point, 2 runs (8 atoms): 2 s (147 k-points, spin-polarised) and 4 s (605 k-points) on 4 vCPUs.", "r²SCAN relaxation (8 atoms, 147 k-points, 6 steps): 7 s on 4 vCPUs (Intel Xeon Platinum 8375C).", "r²SCAN single point with band energies, 2 runs (8 atoms, 147 k-points): 5 s (bands at 3 k-points) and 6 s (bands at 87 k-points) on 4 vCPUs (Intel Xeon).", "Together these used 3.0 vCPU-minutes."]}}